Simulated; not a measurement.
{"formula": "AgGaTe2", "space_group": "P-4m2", "property": "surface energy and work function", "of": {"face": "(1 0 0)", "termination": "half a plane of AgTe, with GaTe at 2.15 Å beneath it as cut"}, "method": {"name": "r²SCAN+rVV10 on a slab", "program": "dft"}, "notes": ["The cut leaves half of one plane on each side, and a face that ends in a whole plane can have very different values.", "The cut breaks 3.6 Ag–Te (2.75 Å) and 3.6 Ga–Te (2.65 Å) bonds per nm², for the two new faces together.", "The slab is bare and stoichiometric. A learned potential (PET-OMat) chose its cut and starting positions, from which r²SCAN+rVV10 relaxed it.", "The values leave out spin–orbit coupling.", "The remaining notes are on the crystal's structure and ground state.", "r²SCAN+rVV10 puts Cu's and Ag's filled d levels too high, so such a compound's gap is typically 0.6 to 1.1 eV too narrow, and can close."], "caution": "Some of these results are doubtful; see the notes after them.", "structure": {"cell": {"a": 4.306, "c": 6.51}, "sites": [["Ag", "1a", 0, 0, 0], ["Ga", "1c", 0.5, 0.5, 0.5], ["Te", "2g", 0, 0.5, 0.262]], "relaxed_in": "r²SCAN+rVV10", "starting_structure": "a calculated one from the Materials Project", "slab": {"atoms": 32, "thickness_A": 17.2, "surface_cell": {"a": 4.31, "b": 13.02, "gamma": 90.0}}}, "values": {"surface_energy_J_per_m2": null, "work_function_eV": null}, "ground_state": {"method": "r²SCAN+rVV10", "program": "dft", "energy_above_hull_meV_per_atom": 32, "magnetic_order": "none"}, "notes_on_the_results": {"notes": ["More than 3.5 Å below the face, neighbouring atoms move 0.5 Å against each other as the slab relaxes, so it may no longer be a piece of this crystal. So its figures are unreliable, and none is given as a value.", "The remaining notes are on the crystal's structure and ground state.", "The crystal lies 32 meV per atom above another structure of this formula, a measured one (COD 1509354) in space group I-42d."], "on_the_method": {"known_error": "None applies, since it gives no value."}}, "run_times": {"this_property": ["The learned potential PET-OMat, first guess at the structure, which DFT may not use (4 atoms): 7 s on 4 vCPUs (AMD EPYC).", "The learned potential PET-OMat, screening and relaxations of candidate slabs, 3 runs (at most 112 atoms): from 34 s (1 face) to 3.3 min (12 faces) on 16 vCPUs (AMD EPYC), summing to 4.5 min.", "r²SCAN+rVV10 relaxation in a fixed cell, 4 runs (cell with vacuum): from 23 s (16 atoms, 36 k-points, 6 steps) to 1.9 min (32 atoms, 27 k-points, 7 steps) on 16 vCPUs (AMD EPYC), summing to 4.5 min.", "r²SCAN+rVV10 single point, 7 runs: from 10 s (8 atoms, 810 k-points) to 69 s (32 atoms, 65 k-points, cell with vacuum) on 16 vCPUs (AMD EPYC), summing to 3.5 min.", "r²SCAN+rVV10 single point (4 atoms, 1,872 k-points): 40 s on 4 vCPUs (AMD EPYC).", "r²SCAN+rVV10 single point with band energies (16 atoms, 81 k-points, bands at 10 k-points, cell with vacuum): 22 s on 16 vCPUs (AMD EPYC).", "Together these used 3.5 vCPU-hours.", "These runs were for 4 cuts of its faces together."]}}